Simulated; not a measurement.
{"formula": "Ca4LaO(BO3)3", "space_group": "Cm", "property": "surface energy and band edges", "of": {"face": "(1 1 1)", "terminations": ["half a plane of O, with Ca at 0.70 Å beneath it as cut", "half a plane of O, with O at 0.51 Å beneath it as cut"]}, "method": {"name": "r²SCAN on a slab", "program": "dft"}, "notes": ["The cut leaves half of one plane on each side, and a face that ends in a whole plane can have very different values.", "The slab's two sides differ, so its energy and stress are their means, and any pair of numbers is in the order of the terminations.", "The slab is bare and stoichiometric. A learned potential (PET-OMat) chose its cut.", "The remaining notes are on the crystal's structure and ground state.", "The gap in r²SCAN is typically 20 to 30% too narrow, by our tests."], "caution": "Some of these results are doubtful; see the notes after them.", "structure": {"cell": {"a": 8.147, "b": 16.047, "c": 3.628, "beta": 101.4}, "sites": [["Ca", "4b", 0, 0.1144, 0], ["Ca", "4b", 0.1287, 0.3186, 0.3381], ["La", "2a", 0.3532, 0, 0.6652], ["B", "2a", 0.7412, 0, 0.3764], ["B", "4b", 0.3128, 0.1958, 0.7578], ["O", "2a", 0.1734, 0, 0.0818], ["O", "2a", 0.5683, 0, 0.279], ["O", "4b", 0.1601, 0.1687, 0.5588], ["O", "4b", 0.322, 0.2707, 0.9453], ["O", "4b", 0.326, 0.4252, 0.4247], ["O", "4b", 0.4554, 0.1485, 0.7631]], "relaxed_in": "r²SCAN", "starting_structure": "a measured one from the Crystallography Open Database", "slab": {"atoms": 108, "thickness_A": 17.9, "surface_cell": {"a": 9.0, "b": 9.55, "gamma": 65.2}}}, "values": {"mean_surface_energy_J_per_m2": null, "ionisation_energy_eV": null, "electron_affinity_eV": null}, "ground_state": {"method": "r²SCAN", "program": "dft", "energy_above_hull_meV_per_atom": 1, "magnetic_order": "none"}, "notes_on_the_results": {"notes": ["As cut, the slab has an electric field inside, from a polar cut or from charge that passes between its sides, and it wasn't relaxed. Another termination of this face needn't have one. Such a field tilts a slab's levels, and makes its energy depend on its thickness. So its figures are unreliable, and none is given as a value.", "The cut breaks 12.8 Ca–O (2.33 to 2.56 Å) and 2.6 La–O (2.32 to 2.55 Å) bonds per nm², besides 2.6 Ca–O (2.99 Å) contacts, for the two new faces together."], "on_the_method": {"known_error": "None applies, since it gives no value."}}, "run_times": {"this_property": ["The learned potential PET-OMat, first guess at the structure, which DFT may not use (18 atoms): 9 s on 4 vCPUs (Intel Xeon).", "The learned potential PET-OMat, screening and relaxations of candidate slabs, 5 runs (at most 128 atoms): from 93 s (1 face) to 11 min (13 faces) on 16 vCPUs (AMD EPYC), summing to 26 min.", "r²SCAN single point, 17 runs: from 40 s (18 atoms, 931 k-points) to 6.5 min (108 atoms, 42 k-points, cell with vacuum) on 16 vCPUs (AMD EPYC), summing to 47 min.", "r²SCAN single point, 5 runs (18 atoms): from 16 s (63 k-points) to 28 s (81 k-points) on 4 vCPUs (AMD EPYC), summing to 1.8 min.", "r²SCAN single point with band energies, 2 runs (18 atoms, bands at 1 k-point): 13 s (24 k-points) and 15 s (45 k-points) on 4 vCPUs (AMD EPYC).", "HSE06 single point (18 atoms, 24 k-points): 18 s on 16 vCPUs (AMD EPYC).", "Together these used 20 vCPU-hours.", "These runs were for 7 cuts of its faces together."]}}